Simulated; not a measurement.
{"formula": "VMoNiIr", "space_group": "Pmmm", "property": "relaxed structure and formation energy", "method": {"name": "r²SCAN", "program": "dft", "known_error": "On alloys and other crystals with few anions or none in our tests, it missed measured formation enthalpies by 0.05 eV per atom and volumes by 1.5% on average. Its competing phases and elements may have used any of our builds. Put on one zero, their energies agreed within 0.13 meV per atom in nine of ten, but about one magnetic run in fifty ended in another state."}, "notes": ["A learned potential took the relaxation's first steps, and DFT finished it. No distortion of lower symmetry was looked for, except any that an order of spins or orbitals brings, so the crystal may be unstable against one.", "The values with spin–orbit coupling rest on a further run, with no atom moved. All the others leave it out.", "The hull is built from a list of measured and predicted phases of these elements, in the same method. Most of those were relaxed by a learned potential and then loosely by DFT, which in a few left the potential's cell as it was.", "In our tests the cohesive energies of 22 transition metals missed by 0.4 eV per atom on average, and a compound carries its elements' errors in proportion.", "The states at the Fermi level are averaged over about 0.1 eV.", "Our list of phases has no other structure of this formula, so none was compared."], "structure": {"cell": {"a": 3.661, "b": 3.765, "c": 3.839}, "sites": [["V", "1a", 0, 0, 0], ["Mo", "1f", 0.5, 0.5, 0], ["Ni", "1g", 0, 0.5, 0.5], ["Ir", "1d", 0.5, 0, 0.5]], "relaxed_in": "r²SCAN", "before_relaxation": {"source": "a calculated one from the Alexandria database", "space_group": "Pmmm", "cell": {"a": 3.69, "b": 3.798, "c": 3.869}, "sites": [["V", "1a", 0, 0, 0], ["Mo", "1f", 0.5, 0.5, 0], ["Ni", "1g", 0, 0.5, 0.5], ["Ir", "1d", 0.5, 0, 0.5]]}}, "values": {"formation_energy_eV_per_atom": -0.293, "energy_above_hull_meV_per_atom": 40, "cohesive_energy_eV_per_atom": 5.81, "band_gap_eV": 0.0, "states_at_fermi_level_per_eV_per_atom": 0.59, "unenhanced_sommerfeld_coefficient_mJ_per_K2_per_mol_of_atoms": 1.38, "density_g_per_cm3": 12.49, "volume_Å3_per_atom": 13.23, "magnetic_order": "none", "formation_energy_with_spin_orbit_eV_per_atom": -0.297, "band_gap_with_spin_orbit_eV": 0.0, "states_at_fermi_level_with_spin_orbit_per_eV_per_atom": 0.59, "dimensions_of_bonding": 3, "is_polar": false, "nearest_neighbours_Å": {"Ni–Ir": 2.63, "V–Mo": 2.63}, "neighbours": {"V": "4 Mo at 2.63 Å, 4 Ir at 2.65 Å and 4 Ni at 2.69 Å [cuboctahedron]", "Mo": "4 V at 2.63 Å, 4 Ni at 2.65 Å and 4 Ir at 2.69 Å [cuboctahedron]", "Ni": "4 Ir at 2.63 Å, 4 Mo at 2.65 Å and 4 V at 2.69 Å [cuboctahedron]", "Ir": "4 Ni at 2.63 Å, 4 V at 2.65 Å and 4 Mo at 2.69 Å [cuboctahedron]"}, "shortest_distances_of_other_pairs_Å": {"V–V": 3.66, "Mo–Mo": 3.66, "Ni–Ni": 3.66, "Ir–Ir": 3.66}, "lowest_mixture_of_other_formulas": [{"formula": "VIr", "space_group": "Cmmm", "share_of_atoms": 0.333, "formation_energy_eV_per_atom": -0.605, "structure_is_from": "the Materials Project"}, {"formula": "VNi3", "space_group": "I4/mmm", "share_of_atoms": 0.333, "formation_energy_eV_per_atom": -0.223, "structure_is_from": "the Materials Project"}, {"formula": "MoIr", "space_group": "Pmma", "share_of_atoms": 0.167, "formation_energy_eV_per_atom": -0.34, "structure_is_from": "the Materials Project"}, {"formula": "Mo", "share_of_atoms": 0.167}], "energy_above_that_mixture_meV_per_atom": 40}, "notes_on_the_results": {"notes": ["The formation energy is relative to bcc V, bcc Mo, ferromagnetic fcc Ni and fcc Ir.", "No lower state came from starting with parallel or opposed spins."]}, "run_times": {"relaxation_and_ground_state": ["The learned potential PET-OMat, first guess at the structure, which DFT may not use (4 atoms): 9 s on 4 vCPUs (AMD EPYC).", "r²SCAN single point, 12 runs: from 6 s (4 atoms, 686 k-points, light settings) to 17 s (8 atoms, 294 k-points, spin-polarised, light settings) on 4 vCPUs (AMD EPYC), summing to 2.1 min.", "r²SCAN relaxation (4 atoms, 686 k-points, 5 steps): 13 s on 4 vCPUs (AMD EPYC).", "r²SCAN relaxation (4 atoms, 4,004 k-points, 6 steps): 17 s on 16 vCPUs (AMD EPYC).", "r²SCAN single point with band energies (4 atoms, 810 k-points, bands at 615 k-points): 12 s on 4 vCPUs (AMD EPYC).", "r²SCAN single point with density of states (4 atoms, 2,662 k-points): 19 s on 4 vCPUs (AMD EPYC).", "r²SCAN+SOC single point with density of states (4 atoms, 2,662 k-points): 22 s on 16 vCPUs (AMD EPYC).", "Together these used 22 vCPU-minutes."]}}